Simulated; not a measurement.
{"formula": "Cu6CoO8", "space_group": "Fm-3m", "property": "plasma frequency and Fermi velocity", "method": {"name": "r²SCAN+U (U = 3 eV on Cu and 2.3 eV on Co)", "program": "The DFT code and BoltzTraP2 26.3.1", "known_error": "In our tests on 28 metals, its plasma frequencies missed the measured ones by 13% in the median and were mostly too high, most of all in the magnets Fe and FeSn, at 1.7 and 2.6 times the measured."}, "notes": ["BoltzTraP2 interpolated the bands from 56 irreducible k-points. The sums over the Fermi surface are at 300 K, without spin–orbit coupling. The plasma frequency is Drude's, unscreened. All electrons are taken to have one mean free path λ, which isn't calculated. Correlations that make electrons heavier are left out.", "These figures depend on the U, and this method can leave a real Mott insulator metallic.", "These are the figures of the magnetic order that is given, and can change much with that order.", "The remaining notes are on the crystal's structure and ground state.", "r²SCAN+U can choose the wrong magnetic order, or give one to a crystal that really has none."], "caution": "The crystal's structure or ground state is in some doubt; see the notes after the results.", "values": {"plasma_frequency_eV": 1.77, "rms_fermi_velocity_1e5_m_per_s": 2.47, "resistivity_times_mean_free_path_1e-16_ohm_m2": 44.2, "spin_polarisation_of_current_percent": 100}, "structure": {"cell": {"a": 9.028}, "sites": [["Cu", "24d", 0, 0.25, 0.25], ["Co", "4a", 0, 0, 0], ["O", "32f", 0.1403, 0.1403, 0.1403]], "relaxed_in": "r²SCAN+U (U = 3 eV on Cu and 2.3 eV on Co)", "starting_structure": "a calculated one, made by putting other elements into a structure from the Materials Project or the Crystallography Open Database and relaxing it with the learned potential PET-OMat"}, "ground_state": {"method": "r²SCAN+U", "program": "dft", "energy_above_hull_meV_per_atom": 90, "magnetic_order": "ferrimagnetic", "kind_of_order_is_decided_in_this_method": false}, "notes_on_the_results": {"notes": ["The mean plasma frequency is 1.77 eV for the majority spin and 0.00 eV for the minority spin, which add in squares. In these sums the two spins have 0.24 and 0.00 states per eV and atom. With one relaxation time, the current's spin polarisation is 100%, in favour of the majority spin.", "The remaining notes are on the crystal's structure and ground state.", "The magnetic order is undecided, since the lowest states are too close to rank with confidence.", "The Co ions lie on a symmetry axis and, by a rough count from the net moment, may have their d level partly filled. Uniform strains that split it led to no clearly lower state, but no run started from a Jahn–Teller distortion that alternates from ion to ion. So r²SCAN+U could have missed a gap that needs such a distortion, or an order of the orbitals or charges.", "The crystal comes out as a metal with its U, which suits insulators: a U favours moments, and an order of charges or orbitals that would open a gap can be missed."]}, "run_times": {"this_property": ["r²SCAN+U single point with band energies, 3 runs (15 atoms, 8×8×8 k-mesh, spin-polarised): from 8 s (bands at 56 k-points) to 69 s (bands at 320 k-points) on 16 vCPUs, summing to 90 s.", "BoltzTraP2, band interpolation and Boltzmann transport, 2 runs (15 atoms, 5 bands): 4 s (22 irreducible k-points) and 4 s (56 irreducible k-points) on 4 vCPUs (Intel Xeon).", "Together these used 25 vCPU-minutes."]}}